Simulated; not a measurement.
{"material": "amorphous As₄₂Ge₁₃Te₂₅Se₂₀", "nominal_atomic_percent": {"As": 42.0, "Ge": 13.0, "Se": 20.0, "Te": 25.0}, "how_its_cells_were_made": "A learned potential (a NEP) cooled 6 melts of about 100 atoms (starting temperature 1200 K) at 0.7 K/ps, under 0.3 GPa, and another, PET-MAD, annealed them. VASP, in r²SCAN+rVV10 without spin, then relaxed each glass's atoms and volume at 0 K. The melts were cooled under a load, which was chosen to bring six trial glasses near their measured densities. So fast a quench leaves more disorder than a real glass has, and the composition may really crystallise or unmix.", "cell": "Number 3 of 6. One cell's values scatter about the glass's.", "atoms_in_the_cell": {"As": 42, "Ge": 13, "Se": 20, "Te": 25}, "structure": {"method": "A learned potential's quench, last relaxed in r²SCAN+rVV10 by our DFT code.", "cubic_cell_side_angstrom": 14.383, "positions_angstrom": {"As": [[6.0, 3.63, 0.17], [4.39, 10.61, 10.41], [10.72, 1.14, 6.36], [1.76, 12.84, 9.97], [4.05, 10.06, 5.76], [9.53, 0.64, 9.57], [1.63, 9.99, 5.24], [5.09, 14.07, 10.41], [4.8, 13.15, 4.32], [0.2, 14.15, 13.56], [3.57, 4.3, 0.35], [6.64, 7.53, 9.47], [1.01, 4.77, 9.35], [6.34, 6.08, 11.53], [9.93, 12.36, 7.24], [13.51, 11.2, 7.42], [11.59, 9.38, 1.26], [2.07, 9.62, 0.33], [9.9, 11.08, 11.15], [10.36, 9.03, 4.78], [10.59, 6.73, 5.83], [14.19, 4.87, 3.99], [8.47, 1.36, 7.41], [8.5, 12.78, 9.28], [11.46, 7.49, 12.15], [4.61, 4.31, 10.88], [1.26, 4.12, 5.86], [1.55, 1.64, 12.67], [6.26, 13.22, 8.33], [8.15, 9.34, 5.9], [4.67, 7.65, 12.6], [3.18, 1.51, 1.16], [11.46, 14.1, 8.25], [8.52, 3.8, 7.27], [3.65, 12.44, 6.44], [9.67, 8.28, 2.5], [11.82, 1.85, 2.89], [13.03, 5.71, 8.72], [4.72, 10.78, 3.47], [10.41, 3.55, 0.7], [8.59, 4.44, 9.67], [3.73, 0.66, 13.28]], "Ge": [[11.04, 5.09, 12.27], [1.73, 0.89, 10.29], [3.37, 5.52, 12.59], [3.1, 5.56, 5.01], [0.86, 1.18, 3.43], [11.27, 12.91, 13.27], [12.05, 3.75, 4.46], [9.18, 0.2, 1.25], [4.31, 6.02, 1.93], [1.48, 12.3, 12.39], [5.25, 2.5, 12.47], [7.1, 10.75, 4.14], [5.92, 6.31, 7.4]], "Se": [[7.12, 12.99, 5.02], [9.03, 6.74, 9.19], [5.94, 10.8, 8.58], [11.78, 3.27, 6.79], [0.52, 10.92, 1.72], [6.84, 1.12, 11.29], [9.02, 12.95, 12.49], [6.11, 3.92, 7.43], [9.25, 1.81, 13.88], [1.48, 12.41, 5.32], [3.82, 1.38, 9.21], [2.1, 13.96, 2.1], [4.98, 4.63, 3.82], [12.41, 3.85, 13.77], [13.18, 0.37, 4.32], [3.85, 8.34, 10.01], [10.8, 3.71, 10.35], [11.86, 10.72, 12.62], [10.51, 5.46, 3.78], [3.56, 6.6, 7.12]], "Te": [[8.29, 9.14, 11.98], [7.03, 7.11, 5.13], [8.43, 10.53, 1.93], [0.47, 3.29, 1.96], [1.12, 9.56, 7.82], [12.59, 0.37, 12.01], [3.42, 11.82, 14.18], [11.34, 13.15, 1.43], [13.04, 7.96, 10.06], [13.42, 9.4, 3.14], [9.38, 1.2, 3.64], [6.76, 13.63, 0.82], [5.96, 7.54, 0.75], [13.27, 6.91, 6.34], [0.92, 9.76, 12.34], [2.44, 1.84, 5.37], [6.09, 10.72, 12.55], [12.83, 7.42, 0.04], [5.76, 1.57, 2.02], [11.14, 10.12, 8.17], [8.96, 5.39, 13.8], [0.81, 5.45, 11.92], [2.39, 7.28, 3.14], [14.3, 2.34, 9.13], [13.65, 12.06, 9.88]]}}, "density": {"method": "The volume that VASP's r²SCAN+rVV10 gave after the learned potential's quench.", "known_error": "It was about 4% under the measured density in 32 chalcogenide glasses and films.", "g_per_cm3": 4.94}, "thermal_conductivity": {"method": "Calculated by the harmonic theory of Allen and Feldman, in r²SCAN+rVV10 without spin, by our plane-wave PAW DFT code. That relaxed the cell's atoms again at its volume, to 0.003 eV/Å, and found its force constants by perturbation theory, at 300 eV and Γ. They were interpolated to 4×4×4 wavevectors, with the long-ranged forces of the Born charges. A mode's diffusivity sums its couplings to the others by the heat flux, and we gave that sum's delta function a Gaussian's standard deviation of 0.37 meV, which is four spacings of the lower half of the modes. The modes have Bose–Einstein statistics, and the structure is frozen at every temperature. Anharmonicity, the long free paths of sound waves, any electrons' heat and a film's interfaces are left out.", "known_error": "It usually reads low, and it failed its check on changes. For about 35 chalcogenide glasses and films at room temperature, it gave a median of about 0.75 of the measured value, and 0.6 to 1.15 for eight in ten. Most bulk selenides read about 0.7, as did Ge₂Sb₂Te₅, the best-measured film, while one laboratory's films and two Te-rich glasses mostly read high. It followed the changes among bulk Ge–Ga–Se glasses, but among like tellurides it did worse than assuming none. Other temperatures are unchecked, and many such glasses soften or crystallise below 600 K.", "at_300_k_w_per_m_k": 0.15, "along_x_y_and_z_at_300_k_w_per_m_k": [0.16, 0.142, 0.148], "by_temperature_w_per_m_k": {"100 K": 0.138, "150 K": 0.145, "200 K": 0.148, "250 K": 0.149, "300 K": 0.15, "400 K": 0.151, "500 K": 0.151, "600 K": 0.151}}, "dielectric_response": {"method": "Perturbation theory in r²SCAN+rVV10 by our DFT code, on one shifted k-point, with the ions' part from the harmonic modes at Γ. One soft mode can dominate that part in a cell.", "known_error": "These weren't checked against measurements, and defect levels in a quenched cell's gap can inflate them. In 99 chalcogenide cells the electronic constant was a median 6% above that of a method in VASP, and the static one 9%. In this cell, the program warned that the k-points may be too few for this response.", "electronic_dielectric_constant": 12.1, "static_dielectric_constant": 18.1, "mean_born_charges_e": {"As": 0.63, "Ge": 2.12, "Se": -1.67, "Te": -0.83}}, "run_times": ["r²SCAN+rVV10 relaxation, perturbation theory with a field and Allen–Feldman sums in our DFT code (100 atoms): 1,091 s on 16 vCPUs (AMD EPYC)."]}